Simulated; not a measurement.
{"formula": "LiBaF3", "space_group": "Pm-3m", "property": "relaxed structure and ground state", "method": {"name": "revPBE", "program": "dft", "in_general": "The crystal is relaxed with density functional theory in a plane-wave PAW code, using revPBE, a GGA functional, with spin. DFT starts from a learned potential's guess (PET-MAD or PET-OMat) where that lies near the starting structure, and from the starting structure too where the guess goes far. A few collinear magnetic orders are tried wherever a moment survives, and the relaxation keeps the starting symmetry unless such an order lowers it. All this is at 0 K, for perfectly ordered crystals, without zero-point energy, spin–orbit coupling, a Hubbard U or long-range dispersion forces."}, "structure": {"cell": {"a": 4.099}, "sites": [["Li", "1a", 0, 0, 0], ["Ba", "1b", 0.5, 0.5, 0.5], ["F", "3d", 0.5, 0, 0]], "relaxed_in": "revPBE", "starting_structure": "a calculated one from the Materials Project", "before_relaxation": {"space_group": "Pm-3m", "cell": {"a": 3.989}, "sites": [["Li", "1a", 0, 0, 0], ["Ba", "1b", 0.5, 0.5, 0.5], ["F", "3d", 0.5, 0, 0]]}}, "values": {"volume_Å3_per_atom": 13.78, "density_g_per_cm3": 4.85, "formation_energy_eV_per_atom": -3.353, "band_gap_eV": 6.68, "least_direct_gap_eV": 6.68, "magnetic_order": "none"}, "notes_on_the_results": {"notes": ["Relaxed LiBaF₃: space group Pm-3m, 5 atoms in the primitive cell, 13.78 Å³ per atom, 4.85 g/cm³", "Neighbours: Li has 6 F at 2.05 Å [LiF₆ octahedron]. Ba has 12 F at 2.90 Å [BaF₁₂ cuboctahedron]. F has 2 Li at 2.05 Å (180° apart) and 4 Ba at 2.90 Å. The shortest Li–Ba distance is 3.55 Å.", "Formation energy: −3.353 eV per atom, from bcc Li (space group Im-3m), bcc Ba (space group Im-3m) and F₂ molecules.", "Magnetism: no moments survive from a start with parallel spins.", "Band gap (revPBE): 6.68 eV, direct, at Γ."]}, "run_times": {"this_calculation": ["revPBE single point, 2 runs (5 atoms): 2 s (9×9×9 k-mesh) and 3 s (128 k-points, spin-polarised) on 4 vCPUs (AMD EPYC).", "revPBE relaxation (5 atoms, 128 k-points, 5 steps): 3 s on 4 vCPUs (AMD EPYC).", "revPBE single point with band energies, 2 runs (5 atoms, 128 k-points): 2 s (bands at 9 k-points) and 3 s (bands at 48 k-points) on 4 vCPUs (AMD EPYC).", "Together these used 52 vCPU-seconds."]}}